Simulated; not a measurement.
{"formula": "WS2", "space_group": "R3m", "property": "band gap", "method": {"name": "HSE06, without phonons or spin–orbit coupling, but for the values that name the coupling", "program": "dft", "known_error": "In our tests on 150 semiconductors to which it gave 1 to 4 eV, HSE06 missed the measured gap by 0.3 eV on average, and was up to about 1 eV too narrow in ionic ones."}, "notes": ["HSE06's band edges were sought on its k-mesh, at points where the ground state's bands lie at or near their edges, and where its own levels pointed to a narrower gap. So a place that symmetry doesn't fix is usually taken from those bands, and is only rough.", "The change that spin–orbit coupling makes to the gap is from HSE06 made self-consistent with it.", "In our tests on 16 gaps under 4 eV, HSE06 with the coupling was 0.2 eV narrower than measured on average, and it can be 1 eV narrower in an ionic crystal.", "Coordinates of k are in the reciprocal axes of the conventional cell."], "structure": {"cell": {"a": 3.172, "c": 18.713}, "sites": [["W", "3a", 0, 0, 0], ["S", "3a", 0, 0, 0.2499], ["S", "3a", 0, 0, 0.4168]], "relaxed_in": "r²SCAN+rVV10", "starting_structure": "a measured one from the Crystallography Open Database"}, "values": {"band_gap_eV": 1.6, "gap_type": "indirect", "valence_top_at": "zone-boundary point k = (0, 0, 1.5)", "conduction_bottom_at": "near k = (0.17, 0.17, 0)", "least_direct_gap_eV": 2.32, "least_direct_gap_at": "near k = (0.33, 0.33, 0)", "band_gap_with_spin_orbit_eV": 1.45, "least_direct_gap_with_spin_orbit_eV": 2.03}, "measured": ["Measured: optical gap 2.07 eV (3R).", "Measured: smallest direct gap 2.06 eV (3R, 77 K, A exciton transition energy, exciton binding not added)."], "ground_state": {"method": "r²SCAN+rVV10", "program": "dft", "energy_above_hull_meV_per_atom": 0, "band_gap_eV": 1.16, "band_gap_with_spin_orbit_eV": 1.03, "magnetic_order": "none"}, "run_times": {"this_property": ["HSE06 single point with band energies, 2 runs (3 atoms): 8 s (81 k-points, bands at 3 k-points) and 22 s (432 k-points, bands at 2 k-points) on 16 vCPUs.", "HSE06+SOC single point with band energies (3 atoms, 81 k-points, bands at 3 k-points): 70 s on 16 vCPUs (AMD EPYC).", "Together these used 27 vCPU-minutes."]}}